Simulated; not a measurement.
{"formula": "MnSb2S4", "space_group": "C2/m", "property": "Mössbauer parameters", "of": {"nucleus": "121Sb"}, "method": {"name": "r²SCAN+rVV10", "program": "dft", "known_error": "In our tests its isomer shifts missed 16 measured ones by 0.5 mm/s on average, and its quadrupole couplings missed 83 measured ones of various elements, three of them Sb's, by 10% in the median."}, "notes": ["The parameters are for atoms at rest. The coupling is eQVzz, for a tabulated quadrupole moment Q of −543 mb (Stone, IAEA, INDC(NDS)-0833, 2021). A site's number counts its element's sites in the structure's order.", "The hyperfine field rests on the calculated magnetic order, leaves out its orbital and dipolar parts, and isn't given as a value. At Sb in Pd₂MnSb it was 15% too large (Phys. Rev. C 13, OSTI 7362589).", "The isomer shift is against InSb, from the density at the nucleus by a straight line that is fitted to measured shifts. In our tests that line put InSb itself at +0.47 mm/s, and not at zero. How well it ranks similar crystals hasn't been tested.", "Spin–orbit coupling is left out, which can move the gradients at and beside Sb. In our tests it moved some heavy elements' by next to nothing, and Bi's in Bi₂Se₃ by over half.", "The gradients are those of the magnetic state, whose order, uneven filling of the orbitals or slight distortion can give a site a gradient or an asymmetry that the structure's symmetry forbids.", "The remaining notes are on the crystal's structure and ground state.", "A non-collinear magnetic order, of which none was calculated, may be lower.", "Without a U, the gap in r²SCAN+rVV10 of a compound with moments on an open d shell can be several times too narrow.", "r²SCAN+rVV10 can choose the wrong magnetic order, or give one to a crystal that really has none."], "structure": {"cell": {"a": 12.557, "b": 3.802, "c": 15.074, "beta": 113.93}, "sites": [["Mn", "2a", 0, 0, 0], ["Mn", "2c", 0, 0, 0.5], ["Sb", "4i", 0.2313, 0, 0.3736], ["Sb", "4i", 0.3547, 0, 0.1305], ["S", "4i", 0.0069, 0, 0.1674], ["S", "4i", 0.1608, 0, 0.6724], ["S", "4i", 0.3442, 0, 0.9624], ["S", "4i", 0.3876, 0, 0.5411]], "relaxed_in": "r²SCAN+rVV10", "starting_structure": "a calculated one from the Materials Project"}, "values": {"sites": {"Sb1": {"isomer_shift_mm_per_s": -6.62, "quadrupole_coupling_mm_per_s": 6.75, "Vzz_1e21_V_per_m2": -15.4, "asymmetry": 0.16, "Vzz_axis": "at 34° to its shortest bond (to S)", "contact_hyperfine_field_T": null}, "Sb2": {"isomer_shift_mm_per_s": -6.05, "quadrupole_coupling_mm_per_s": 9.0, "Vzz_1e21_V_per_m2": -20.5, "asymmetry": 0.12, "Vzz_axis": "at 27° to its shortest bond (to S)", "contact_hyperfine_field_T": null}}, "mean_isomer_shift_mm_per_s": -6.34}, "ground_state": {"method": "r²SCAN+rVV10", "program": "dft", "energy_above_hull_meV_per_atom": 2, "magnetic_order": "antiferromagnetic"}, "notes_on_the_results": {"notes": ["At Sb1 the calculation gives a contact hyperfine field of size 3.3 T.", "At Sb2 the calculation gives a contact hyperfine field of size 3.3 T.", "By Löwdin's projections, Sb1's valence shell holds 1.88 s and 2.35 p electrons, of which the p orbital along the axis of Vzz holds 0.87 electrons, and the two across it 0.74 each on average; Sb2's valence shell holds 1.87 s and 2.36 p electrons, of which the p orbital along the axis of Vzz holds 0.89 electrons, and the two across it 0.73 each on average. These counts move charge from anions to cations, so they compare only between sites with like neighbours, and to about 0.03 electron. So small an imbalance says little about the gradient. In a few test crystals an s electron was worth about −19 mm/s of shift, and a p electron +1."]}, "run_times": {"this_property": ["r²SCAN+rVV10 single point with electric field gradients (28 atoms, 72 k-points, spin-polarised): 62 s on 16 vCPUs (Intel Xeon).", "r²SCAN+rVV10 single point (28 atoms, 72 k-points, spin-polarised): 44 s on 16 vCPUs (AMD EPYC).", "Together these used 28 vCPU-minutes."]}}